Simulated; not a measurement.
{"formula": "TaPdB", "space_group": "Cmcm", "property": "optical response and colour of a metal", "method": {"name": "r²SCAN", "program": "dft", "known_error": "In our tests on 21 metals, its reflectance near 633 nm missed the measured one by 4 percentage points in the median, but by 19 to 28 in copper, TiN and AuAl₂, and in an earlier test by 38 in VN."}, "notes": ["The spectrum is that of independent particles, without local fields or spin–orbit coupling. The free electrons' damping isn't calculated, but taken as 0.1 eV. The transitions between bands are smeared by 0.1 eV, and their lifetimes, which would smooth peaks and dips, are left out.", "A reflectance is a flat surface's at normal incidence, and the colour is that of its mirror reflection in daylight. They and ε are means over polarisations. The film is free-standing and has that mean ε, and the sunlight is AM1.5G. The sphere is far smaller than the wavelength, and a value for a range is a mean over photon energy.", "The lowest plasmon is taken as the first energy at which ε₁ rises through zero with an ε₂ under 2, or under 5 if that zero is sharp. The strongest peak of energy loss can lie far higher. Over 8 eV ε₁ often grazes zero, so the plasmon can be many eV wide, and another zero could have counted. Its energy hasn't been tested against measurement."], "values": {"unscreened_plasma_energy_of_free_electrons_eV": 4.62, "least_unscreened_plasma_energy_over_polarisations_eV": 2.79, "polarisation_of_plasmon_and_onset": "along c", "lowest_plasmon_eV": 19.21, "interband_onset_eV": null, "reflectance_percent": {"450 nm": 53, "550 nm": 52, "633 nm": 53, "650 nm": 53}, "permittivity_at_633_nm": {"ε1": 7.4, "ε2": 22}, "interband_ε2": {"0.5 eV": 31, "0.75 eV": 28, "1 eV": 27, "1.25 eV": 23, "1.5 eV": 24, "2 eV": 21, "3 eV": 18, "5 eV": 10}, "colour_CIELAB": {"L*": 78, "a*": -1, "b*": 0, "C*": 1}, "sunlight_absorbed_by_an_opaque_piece_percent": 44, "daylight_through_a_10_nm_film_percent": 20, "width_of_hyperbolic_range_eV": 0.0, "absorption_of_a_small_sphere_in_water_um2_per_um3": {"400 to 700 nm": 12, "700 to 1350 nm": 4.4}, "mean_interband_ε2_from_800_to_2500_nm": 26}, "structure": {"cell": {"a": 3.376, "b": 14.175, "c": 3.1}, "sites": [["Ta", "4c", 0, 0.0901, 0.25], ["Pd", "4c", 0, 0.3031, 0.25], ["B", "4c", 0, 0.4687, 0.25]], "relaxed_in": "r²SCAN", "starting_structure": "a calculated one from the Open Quantum Materials Database"}, "ground_state": {"method": "r²SCAN", "program": "dft", "energy_above_hull_meV_per_atom": 0, "magnetic_order": "none"}, "notes_on_the_results": {"notes": ["The free electrons' plasma energy is 4.62 eV (5.3 along a, 2.8 along b and 5.3 along c). The plasmon is given for light polarised along c, where the crystal conducts best. That polarisation's ε₁ first rises through zero at 1.25 eV, but with an ε₂ of 26 that is too damped to count as a plasmon. The lowest zero that is sharp, or has little loss, is the plasmon at 19.21 eV.", "For light polarised along c, the ε₂ of the transitions between bands is already over 1 at 0.3 eV, the lowest energy that is looked at, so no onset is given. A clear window, in which it stays under 1 just above the plasmon, is looked for only where the plasmon lies under 5 eV.", "At 633 nm, depending on the polarisation, it reflects 52% along a, 52% along b and 54% along c, a contrast of 2 points.", "The absorption of a small sphere of it in water has no strong, clear peak between 0.5 and 5 eV, but rises to 50 μm² per μm³ by 5 eV. The sphere's plasmon needs ε₁ near −3.5 and a small ε₂.", "From 2.39 eV to 4.44 eV, ε₁ is negative for one polarisation and positive for another, and that is the widest of several such stretches. But to count as hyperbolic it has to be larger in size than ε₂ in both, and no such range is 0.05 eV wide. Within that stretch it comes nearest at 2.68 eV, where ε is 1.9 + 17i along a, 12 + 24i along b and −4.2 + 19i along c."]}, "run_times": {"this_property": ["r²SCAN single point with independent-particle optics (6 atoms, 800 k-points, 45 empty bands, k·p interpolation between the k-points): 11 min on 4 vCPUs (AMD EPYC)."]}}